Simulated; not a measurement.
{"formula": "C26H36Cd2N2S6", "space_group": "P-1", "property": "band gap", "method": {"name": "HSE06, without phonons or spin–orbit coupling, but for the values that name the coupling", "program": "dft", "known_error": "In our tests on 150 semiconductors to which it gave 1 to 4 eV, HSE06 missed the measured gap by 0.3 eV on average, and was up to about 1 eV too narrow in ionic ones."}, "notes": ["Coordinates of k are in the reciprocal axes of the conventional cell."], "caution": "The crystal's structure or ground state is in some doubt; see the notes after the results.", "structure": {"cell": {"a": 8.664, "b": 9.319, "c": 11.225, "alpha": 105.24, "beta": 107.44, "gamma": 102.08}, "sites": [["N", "2i", 0.1419, 0.0478, 0.2813], ["H", "2i", 0.0521, 0.8782, 0.8257], ["H", "2i", 0.0116, 0.1878, 0.8032], ["H", "2i", 0.1059, -0.0281, 0.7177], ["H", "2i", 0.0283, 0.8972, 0.0805], ["H", "2i", 0.0386, 0.2235, 0.3509], ["H", "2i", 0.1229, 0.4206, 0.1917], ["H", "2i", 0.1342, 0.501, 0.8345], ["H", "2i", 0.1941, 0.8472, 0.185], ["H", "2i", 0.1132, 0.9517, 0.427], ["H", "2i", 0.2471, 0.1501, 0.4914], ["H", "2i", 0.2507, 0.5959, 0.4593], ["H", "2i", 0.3348, 0.8067, 0.7726], ["H", "2i", 0.2278, 0.1547, 0.1584], ["H", "2i", 0.3124, 0.2719, 0.3309], ["H", "2i", 0.3686, 0.7229, 0.9648], ["H", "2i", 0.3219, 0.9945, 0.4225], ["H", "2i", 0.4446, 0.6462, 0.3459], ["H", "2i", 0.386, 0.111, 0.2742], ["Cd", "2i", 0.4031, 0.3669, 0.829], ["C", "2i", -0.0052, 0.1101, 0.2716], ["C", "2i", 0.069, 0.455, 0.1072], ["C", "2i", 0.0764, 0.5002, 0.9078], ["C", "2i", 0.0844, 0.8891, 0.1782], ["C", "2i", 0.1477, 0.4541, 0.0152], ["C", "2i", 0.2119, 1.0354, 0.4161], ["C", "2i", 0.2773, 0.1547, 0.2598], ["C", "2i", 0.3599, 0.5532, 0.4775], ["C", "2i", 0.407, 0.8929, 0.8719], ["C", "2i", 0.3858, 0.4711, 0.5663], ["C", "2i", 0.4273, 0.8449, 0.9812], ["C", "2i", 0.4788, 0.0497, 0.8887], ["C", "2i", 0.4707, 0.581, 0.4128], ["S", "2i", 0.2351, 0.4341, 0.6397], ["S", "2i", 0.3243, 0.3835, 0.0348], ["S", "2i", 0.4504, 0.1082, 0.7481]], "relaxed_in": "r²SCAN+rVV10", "starting_structure": "a measured one from the Crystallography Open Database"}, "values": {"band_gap_eV": 3.57, "gap_type": "direct", "valence_top_at": "zone-boundary point k = (−0.5, 0.5, 0.5)", "conduction_bottom_at": "zone-boundary point k = (−0.5, 0.5, 0.5)", "least_direct_gap_eV": 3.57, "band_gap_with_spin_orbit_eV": 3.57}, "ground_state": {"method": "r²SCAN+rVV10", "program": "dft", "energy_above_hull_meV_per_atom": 146, "band_gap_eV": 2.88, "magnetic_order": "none"}, "notes_on_the_results": {"notes": ["Spin–orbit coupling doesn't change the gap in r²SCAN on this structure, and so is taken not to change HSE06's.", "The remaining notes are on the crystal's structure and ground state.", "The crystal's relaxation moved far from the starting structure.", "Its volume ends 6% smaller than in the measured structure from which it began."]}, "run_times": {"this_property": ["HSE06 single point with band energies (72 atoms, 12 k-points, bands at 7 k-points): 65 s on 32 vCPUs (AMD EPYC).", "r²SCAN single point, 2 runs (72 atoms): 7 s (12 k-points) and 34 s (60 k-points) on 16 vCPUs (AMD EPYC).", "r²SCAN single point with band energies, 2 runs (72 atoms, 12 k-points): 23 s (bands at 39 k-points) and 30 s (bands at 69 k-points) on 16 vCPUs (AMD EPYC).", "r²SCAN+SOC single point with band energies (72 atoms, 12 k-points, with a search for the band edges over many further k-points): 36 s on 16 vCPUs (AMD EPYC).", "Together these used 69 vCPU-minutes.", "Of these, the runs added for a study of the band edges with spin–orbit coupling (methods run: r²SCAN, r²SCAN+SOC) used 35 vCPU-minutes.", "A calculation may also rest on runs that weren't added for it."]}}